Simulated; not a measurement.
{"molecule": "NbFCl4", "what": "How tetrachlorofluoroniobium ionises, takes up an electron and breaks into ions, in the gas", "formula": "Cl4FNb", "about": "Each species is calculated as one molecule in vacuum, in its lowest form found. Molecules are chosen to fill series, and some have never been made.", "series": ["The ions of MFCl4, in the gas", "The ions of NbCl4X, in the gas", "The ions of NbF₅₋ₙClₙ, in the gas", "The ions of NbFClₙ, in the gas", "Ions by the loss of F from MFCl4, in the gas", "Ions by the loss of X from NbCl4X, in the gas", "Ions by the loss of F from NbF₅₋ₙClₙ, in the gas", "Ions by the loss of F from NbFClₙ, in the gas", "Ions by the loss of Cl from MFCl4, in the gas", "Ions by the loss of Cl from NbCl4X, in the gas", "Ions by the loss of Cl from NbF₅₋ₙClₙ, in the gas", "Ions by the loss of Cl from NbFClₙ, in the gas"], "method": {"program": "PySCF 2.15.1, with density fitting. Our own code converges most of its orbitals, by direct minimisation, moves the atoms, and does some of its sums in a faster order.", "structures": "Relaxed in ωB97X-D3(BJ) and def2-TZVP (def2-SVP on C and H past 12 atoms), with core potentials beyond Kr, and with diffuse s and p functions for an anion. Differences of its forces gave the harmonic vibrations. Hirshfeld's charges and spins rest on spherical, spin-restricted Hartree–Fock atoms in their ground configurations, with fractional fillings.", "search": "A neutral's shapes, conformers and spins were searched with the learned potential OrbMol-v2, and then with DFT. Each ion was relaxed in its likely spins, first in def2-SVP, from the neutral's structure, from forms that the potential proposed and, with up to 8 atoms, from stretched and bent ones. It's the lowest form that any start reached, even if its bonds changed. Other isomers weren't searched for, and may lie lower.", "energies": "Differences of single points on those structures, with all electrons and scalar relativity (X2C), in x2c-TZVPPall with diffuse s, p and d functions (on H, x2c-TZVPall with a diffuse s). Each electronic state is the lowest found in ωB97X-D3(BJ), and the other methods start from it. Open shells are unrestricted, and so is a singlet where that was found to lower it. The main method is ωB97M-V, whose VV10 term is added after convergence, and B2GP-PLYP is a double hybrid. Each species has the spin that is lowest in ωB97M-V, unless all three other functionals put another lower. PBE0, and r²SCAN more so, tend to spread a hole or an extra electron too widely, which makes such ions too stable. An anion counts only if it holds its electron, in ωB97M-V and at its own structure, since the energy of one that doesn't depends on the basis.", "CCSD(T)": "On BHandHLYP's determinant of the same state, in x2c-QZVPPall with diffuse s to f functions (on H, x2c-TZVPPall with diffuse s and p). The empty orbitals are cut to the natural ones with fillings over about 10⁻⁴, and MP2 adds the rest. The valence is correlated, with the outer core of groups 1 to 12 and the filled d shell of groups 13 and 14. It isn't extrapolated to a complete basis.", "shared_terms": "Every method's value includes the same spin–orbit shift, from two-component X2C with Boettger's screening, in a split-valence basis, with 30% exact and 70% non-collinear Slater exchange, whose spin part is scaled where a transition metal's spin would otherwise change. In tests that scaling itself lowered a state by up to 0.14 eV (2% of an ionisation energy), and which states had it isn't recorded. The shift can also miss much of a degenerate level's lowering, which matters most in small radicals of heavy metals. Adiabatic values and thresholds are for 0 K, with the same unscaled zero-point energies. Vertical ones have none. An affinity is positive where the anion lies below the neutral.", "neutrals_whose_search_was_refined_in_PBE0-D3(BJ)_in_dft": ["NbFCl4", "NbCl4"]}, "checks_against_measurements": ["On 24 measured vertical ionisation energies of transition metals' compounds (d⁰ and d¹⁰ halides and oxides, metallocenes and two carbonyls), ωB97M-V is off by a mean of 0.22 eV (2.3%), which passes the limit of 5% that was set beforehand, as do its trends. It had no case like this one, so this counts as unchecked.", "On 23 measured adiabatic ionisation energies of transition metals' compounds (small oxides, carbonyls, Cp compounds and three monofluorides), ωB97M-V is off by a mean of 0.22 eV (2.9%), which passes the limit of 5% that was set beforehand, as do its trends. It had no case like this one, so this counts as unchecked.", "On 36 measured adiabatic electron affinities of transition metals' compounds (mostly oxides and carbonyls, with only two halides), ωB97M-V is off by a mean of 0.20 eV (9.8%), which passes the limit of 12% that was set beforehand, as do its trends. It had no case like this one, so this counts as unchecked.", "On 14 measured vertical detachment energies (two thirds of them of metal halides' closed-shell anions), ωB97M-V is off by a mean of 0.13 eV (2.7%), but that is too few to judge. It gave no value for 1 more. Its mean signed error is -2.0%, and its largest is 0.22 eV. Its differences between related molecules are 17% off, and 5 of the 5 that are clearly not zero have the right sign. The other methods' mean errors are PBE0-D3(BJ) 11.1% on 14, r²SCAN-D4 15.0% on 14, B2GP-PLYP-D3(BJ) 5.4% on 14, CCSD(T) 1.2% on 14.", "On 16 measured thresholds of dissociative ionisation (of halomethanes, three hydrides and three carbonyls), ωB97M-V is off by a mean of 0.25 eV (2.1%), which passes the limit of 3% that was set beforehand, as do its trends. It had no case like this one, so this counts as unchecked.", "Vertical affinities and the other thresholds have no check of their own."], "check_of_the_search": "120 of these molecules, of up to 25 atoms, were drawn at random and calculated again from other starts, with twice the search. Of 63 main-group ones, 59 kept their ionisation energies and adiabatic affinity within 0.05 eV (about 0.5% of an ionisation energy), and in 1 a value changed by over 0.2 eV or only one search found the ion. Of 57 with a transition metal, 54 kept their ionisation energies and adiabatic affinity within 0.05 eV (about 0.5% of an ionisation energy), and in none a value changed by over 0.2 eV or only one search found the ion.", "check_in_a_second_code": "Psi4 1.11 repeated ωB97M-V's single points for 56 small molecules drawn at random, from its own first guess and with no search for the electronic state. Of 99 adiabatic ionisation energies and affinities, 88 agree within 0.02 eV (about 0.2% of an ionisation energy, or 1% of an affinity), and 9 differ by over 0.1 eV. In 8 of those Psi4's total energies are the higher, as they would be if it stopped in a higher state. The median difference is 0.3 meV. ", "doubts": ["Some of these results are doubtful; see the notes after them."], "ionisation": {"vertical_ionisation_energy": {"eV": {"ωB97M-V": 11.48, "PBE0-D3(BJ)": 11.18, "r²SCAN-D4": 10.95, "B2GP-PLYP-D3(BJ)": 11.39, "CCSD(T)": 11.46}, "agreement": "They agree on its sign, and span 0.53 eV (5% of ωB97M-V's).", "of_which_eV": {"spin–orbit": -0.03}}, "adiabatic_ionisation_energy": {"eV": {"ωB97M-V": 10.41, "PBE0-D3(BJ)": 10.25, "r²SCAN-D4": 10.23, "B2GP-PLYP-D3(BJ)": 10.39, "CCSD(T)": 10.46}, "agreement": "They agree on its sign, and span 0.23 eV (2% of ωB97M-V's).", "of_which_eV": {"zero-point": 0.0, "spin–orbit": 0.0}}, "the_ion's_relaxation_from_the_neutral's_structure_in_ωB97M-V_eV": -1.09, "the_orbital_that_is_emptied_in_ωB97M-V": {"percent_on": {"Cl 3p": 99}, "rms_radius_Å": 2.0, "without_that_electron_it_is_a": "doublet"}}, "attachment": {"vertical_electron_affinity": {"eV": {"ωB97M-V": 2.63, "PBE0-D3(BJ)": 2.46, "r²SCAN-D4": 2.17, "B2GP-PLYP-D3(BJ)": 2.36, "CCSD(T)": 2.48}, "agreement": "They agree on its sign, and span 0.46 eV (17% of ωB97M-V's).", "of_which_eV": {"spin–orbit": 0.04}}, "adiabatic_electron_affinity": {"eV": {"ωB97M-V": 3.39, "PBE0-D3(BJ)": 3.15, "r²SCAN-D4": 2.93, "B2GP-PLYP-D3(BJ)": 3.08, "CCSD(T)": 3.22}, "agreement": "They agree on its sign, and span 0.46 eV (14% of ωB97M-V's).", "of_which_eV": {"zero-point": 0.02, "spin–orbit": 0.0}}, "anion's_vertical_detachment_energy": {"eV": {"ωB97M-V": 3.69, "PBE0-D3(BJ)": 3.43, "r²SCAN-D4": 3.11, "B2GP-PLYP-D3(BJ)": 3.33, "CCSD(T)": 3.47}, "agreement": "They agree on its sign, and span 0.58 eV (16% of ωB97M-V's).", "of_which_eV": {"spin–orbit": 0.0}}, "the_ion's_relaxation_from_the_neutral's_structure_in_ωB97M-V_eV": -0.77, "the_extra_electron's_orbital_in_the_relaxed_anion_in_ωB97M-V": {"percent_on": {"Nb 4d": 66, "Cl 3p": 28, "beyond the free atoms' filled and partly filled shells": 7}, "rms_radius_Å": 1.7, "without_that_electron_it_is_a": "singlet"}}, "breaking": {"a_threshold_is": "The least energy that an electron has to bring, for two parts at rest in their lowest forms. An ion can appear later than that, since no barrier or rate of breaking is calculated, and attachment happens only at the molecule's resonances, which aren't calculated either. A negative threshold means that the step gives out energy. To break a bond into neutrals or an ion pair, an electron usually has to excite the molecule first, which can take several eV more than the energy given. Only the breaks that are listed were calculated, and another, such as one within a ligand or the loss of H2 or HX, may need less.", "breaks": [{"parts": [{"species": "NbCl4", "name": "niobium tetrachloride", "spins": {"NbCl4": "doublet", "NbCl4⁺": "singlet", "NbCl4⁻": "triplet"}, "in_ωB97M-V_eV": {"adiabatic ionisation energy": 7.92, "adiabatic electron affinity": 2.69}}, {"species": "F", "name": "fluorine atom", "spins": {"F": "doublet", "F⁺": "triplet", "F⁻": "singlet"}, "in_ωB97M-V_eV": {"adiabatic ionisation energy": 17.43, "adiabatic electron affinity": 3.34}}], "thresholds": [{"bond dissociation energy at 0 K": "NbFCl4 → NbCl4 + F", "eV": {"ωB97M-V": 4.41, "PBE0-D3(BJ)": 4.41, "r²SCAN-D4": 4.76, "B2GP-PLYP-D3(BJ)": 4.58, "CCSD(T)": 4.55}, "agreement": "They agree on its sign, and span 0.35 eV (8% of ωB97M-V's).", "of_which_eV": {"zero-point": -0.08, "spin–orbit": 0.0}}, {"dissociative ionisation": "e⁻ + NbFCl4 → NbCl4⁺ + F + 2 e⁻", "eV": {"ωB97M-V": 12.34, "PBE0-D3(BJ)": 12.18, "r²SCAN-D4": 12.35, "B2GP-PLYP-D3(BJ)": 12.2, "CCSD(T)": 12.29}, "agreement": "They agree on its sign, and span 0.17 eV (1% of ωB97M-V's).", "of_which_eV": {"zero-point": -0.05, "spin–orbit": 0.0}, "dissociation_energy_of_NbFCl4⁺_into_these_in_ωB97M-V_eV": 1.92}, {"dissociative ionisation": "e⁻ + NbFCl4 → NbCl4 + F⁺ + 2 e⁻", "eV": {"ωB97M-V": 21.84, "PBE0-D3(BJ)": 21.84, "r²SCAN-D4": 22.28, "B2GP-PLYP-D3(BJ)": 21.95, "CCSD(T)": 21.88}, "agreement": "They agree on its sign, and span 0.44 eV (2% of ωB97M-V's).", "of_which_eV": {"zero-point": -0.08, "spin–orbit": 0.0}, "dissociation_energy_of_NbFCl4⁺_into_these_in_ωB97M-V_eV": 11.43}, {"dissociative attachment": "e⁻ + NbFCl4 → NbCl4⁻ + F", "eV": {"ωB97M-V": 1.72, "PBE0-D3(BJ)": 1.86, "r²SCAN-D4": 2.34, "B2GP-PLYP-D3(BJ)": 2.08, "CCSD(T)": 1.97}, "agreement": "They agree on its sign, and span 0.62 eV (36% of ωB97M-V's).", "of_which_eV": {"zero-point": -0.1, "spin–orbit": 0.0}, "dissociation_energy_of_NbFCl4⁻_into_these_in_ωB97M-V_eV": 5.11}, {"dissociative attachment": "e⁻ + NbFCl4 → NbCl4 + F⁻", "eV": {"ωB97M-V": 1.08, "PBE0-D3(BJ)": 1.19, "r²SCAN-D4": 1.47, "B2GP-PLYP-D3(BJ)": 1.22, "CCSD(T)": 1.21}, "agreement": "They agree on its sign, and span 0.39 eV (36% of ωB97M-V's).", "of_which_eV": {"zero-point": -0.08, "spin–orbit": 0.0}, "dissociation_energy_of_NbFCl4⁻_into_these_in_ωB97M-V_eV": 4.47}, {"ion pair": "e⁻ + NbFCl4 → NbCl4⁺ + F⁻ + e⁻", "eV": {"ωB97M-V": 9.0, "PBE0-D3(BJ)": 8.96, "r²SCAN-D4": 9.06, "B2GP-PLYP-D3(BJ)": 8.84, "CCSD(T)": 8.95}, "agreement": "They agree on its sign, and span 0.22 eV (2% of ωB97M-V's).", "of_which_eV": {"zero-point": -0.05, "spin–orbit": 0.0}}]}, {"parts": [{"species": "NbFCl3", "name": "trichlorofluoroniobium", "spins": {"NbFCl3": "doublet", "NbFCl3⁺": "singlet", "NbFCl3⁻": "triplet"}, "in_ωB97M-V_eV": {"adiabatic ionisation energy": 8.02, "adiabatic electron affinity": 2.42}}, {"species": "Cl", "name": "chlorine atom", "spins": {"Cl": "doublet", "Cl⁺": "triplet", "Cl⁻": "singlet"}, "in_ωB97M-V_eV": {"adiabatic ionisation energy": 12.99, "adiabatic electron affinity": 3.59}}], "thresholds": [{"bond dissociation energy at 0 K": "NbFCl4 → NbFCl3 + Cl", "eV": {"ωB97M-V": 2.92, "PBE0-D3(BJ)": 3.05, "r²SCAN-D4": 3.32, "B2GP-PLYP-D3(BJ)": 3.17, "CCSD(T)": 3.07}, "agreement": "They agree on its sign, and span 0.40 eV (14% of ωB97M-V's).", "of_which_eV": {"zero-point": -0.06, "spin–orbit": -0.04}}, {"dissociative ionisation": "e⁻ + NbFCl4 → NbFCl3⁺ + Cl + 2 e⁻", "eV": {"ωB97M-V": 10.94, "PBE0-D3(BJ)": 10.93, "r²SCAN-D4": 11.0, "B2GP-PLYP-D3(BJ)": 10.93, "CCSD(T)": 10.93}, "agreement": "They agree on its sign, and span 0.07 eV (1% of ωB97M-V's).", "of_which_eV": {"zero-point": -0.02, "spin–orbit": -0.04}, "dissociation_energy_of_NbFCl4⁺_into_these_in_ωB97M-V_eV": 0.53}, {"dissociative ionisation": "e⁻ + NbFCl4 → NbFCl3 + Cl⁺ + 2 e⁻", "eV": {"ωB97M-V": 15.91, "PBE0-D3(BJ)": 16.02, "r²SCAN-D4": 16.35, "B2GP-PLYP-D3(BJ)": 16.05, "CCSD(T)": 15.97}, "agreement": "They agree on its sign, and span 0.44 eV (3% of ωB97M-V's).", "of_which_eV": {"zero-point": -0.06, "spin–orbit": -0.01}, "dissociation_energy_of_NbFCl4⁺_into_these_in_ωB97M-V_eV": 5.5}, {"dissociative attachment": "e⁻ + NbFCl4 → NbFCl3⁻ + Cl", "eV": {"ωB97M-V": 0.51, "PBE0-D3(BJ)": 0.77, "r²SCAN-D4": 1.18, "B2GP-PLYP-D3(BJ)": 0.91, "CCSD(T)": 0.75}, "agreement": "They agree on its sign, and span 0.67 eV (131% of ωB97M-V's).", "of_which_eV": {"zero-point": -0.08, "spin–orbit": -0.04}, "dissociation_energy_of_NbFCl4⁻_into_these_in_ωB97M-V_eV": 3.9}, {"dissociative attachment": "e⁻ + NbFCl4 → NbFCl3 + Cl⁻", "eV": {"ωB97M-V": -0.66, "PBE0-D3(BJ)": -0.47, "r²SCAN-D4": -0.25, "B2GP-PLYP-D3(BJ)": -0.34, "CCSD(T)": -0.45}, "agreement": "They agree on its sign, and span 0.41 eV (62% of ωB97M-V's).", "of_which_eV": {"zero-point": -0.06, "spin–orbit": 0.0}, "dissociation_energy_of_NbFCl4⁻_into_these_in_ωB97M-V_eV": 2.73}, {"ion pair": "e⁻ + NbFCl4 → NbFCl3⁺ + Cl⁻ + e⁻", "eV": {"ωB97M-V": 7.36, "PBE0-D3(BJ)": 7.41, "r²SCAN-D4": 7.43, "B2GP-PLYP-D3(BJ)": 7.42, "CCSD(T)": 7.4}, "agreement": "They agree on its sign, and span 0.07 eV (1% of ωB97M-V's).", "of_which_eV": {"zero-point": -0.02, "spin–orbit": 0.0}}]}], "notes": ["In ωB97M-V the lowest dissociative ionisation here is e⁻ + NbFCl4 → NbFCl3⁺ + Cl + 2 e⁻, at 10.94 eV. It's the lowest in the other methods too.", "In ωB97M-V the lowest dissociative attachment here is e⁻ + NbFCl4 → NbFCl3 + Cl⁻, at -0.66 eV. It's the lowest in the other methods too."]}, "structures": [{"species": "NbFCl4", "spin": "singlet", "in_ωB97X-D3(BJ)": {"parts": [{"part": "Nb", "count": 1, "Hirshfeld_charge_e": 0.81}, {"part": "F", "count": 1, "distances_Å": {"Nb–F": 1.865}, "Hirshfeld_charge_e": -0.24}, {"part": "Cl", "count": 3, "distances_Å": {"Nb–Cl": 2.254}, "Hirshfeld_charge_e": -0.12}, {"part": "Cl", "count": 1, "distances_Å": {"Nb–Cl": 2.304}, "Hirshfeld_charge_e": -0.19}], "angles_degrees": {"Cl–Nb–Cl": [91, 120], "Cl–Nb–F": [89, 180]}, "zero_point_energy_eV": 0.213, "harmonic_wavenumbers_cm⁻¹": "65 67 155 156 177 219 220 368 423 458 459 672", "atoms_Å": "Nb 0.000 0.000 0.000; F 0.636 0.229 -1.738; Cl -2.096 -0.056 -0.828; Cl -0.794 -0.285 2.144; Cl 1.204 -1.900 0.140; Cl 0.940 1.971 0.556"}}, {"species": "NbFCl4⁺", "spin": "doublet", "⟨S²⟩_in_ωB97M-V": 0.76, "starts_relaxed": {"by the learned potential": 21, "by DFT": 9}, "in_ωB97X-D3(BJ)": {"parts": [{"part": "Nb", "count": 1, "Hirshfeld_charge_e": 0.9, "Hirshfeld_spin": 0.0}, {"part": "F", "count": 1, "distances_Å": {"Nb–F": 1.812}, "Hirshfeld_charge_e": -0.16, "Hirshfeld_spin": 0.0}, {"part": "Cl", "count": 1, "distances_Å": {"Nb–Cl": 2.38}, "Hirshfeld_charge_e": 0.1, "Hirshfeld_spin": 0.5}, {"part": "Cl", "count": 1, "distances_Å": {"Nb–Cl": 2.402}, "Hirshfeld_charge_e": 0.08, "Hirshfeld_spin": 0.5}, {"part": "Cl", "count": 2, "distances_Å": {"Nb–Cl": 2.185}, "Hirshfeld_charge_e": 0.04, "Hirshfeld_spin": 0.0}], "angles_degrees": {"Cl–Nb–Cl": [64, 96, 97, 110, 122, 125], "Cl–Nb–F": [85, 102, 149]}, "zero_point_energy_eV": 0.217, "harmonic_wavenumbers_cm⁻¹": "17 110 132 140 180 197 266 274 405 500 522 758", "atoms_Å": "Nb 0.000 0.000 0.000; F 0.162 0.308 -1.778; Cl -2.338 -0.062 -0.439; Cl -1.431 -0.335 1.900; Cl 1.192 -1.813 0.257; Cl 1.071 1.713 0.838"}}, {"species": "NbFCl4⁻", "spin": "doublet", "⟨S²⟩_in_ωB97M-V": 0.75, "starts_relaxed": {"by the learned potential": 21, "by DFT": 10}, "in_ωB97X-D3(BJ)": {"parts": [{"part": "Nb", "count": 1, "Hirshfeld_charge_e": 0.62, "Hirshfeld_spin": 0.81}, {"part": "F", "count": 1, "distances_Å": {"Nb–F": 1.855}, "Hirshfeld_charge_e": -0.26, "Hirshfeld_spin": 0.0}, {"part": "Cl", "count": 2, "distances_Å": {"Nb–Cl": 2.411}, "Hirshfeld_charge_e": -0.39, "Hirshfeld_spin": 0.06}, {"part": "Cl", "count": 2, "distances_Å": {"Nb–Cl": 2.33}, "Hirshfeld_charge_e": -0.29, "Hirshfeld_spin": 0.04}], "angles_degrees": {"Cl–Nb–Cl": [90, 91, 114, 178], "Cl–Nb–F": [89, 123]}, "zero_point_energy_eV": 0.188, "harmonic_wavenumbers_cm⁻¹": "62 82 137 139 150 150 235 296 345 376 393 674", "atoms_Å": "Nb 0.000 0.000 0.000; F 0.097 -0.763 -1.687; Cl -2.085 1.032 -0.632; Cl -1.037 -1.037 1.811; Cl 2.090 -1.064 0.557; Cl 0.903 2.086 0.511"}}], "notes_on_the_results": {"doubts": ["CCSD(T) is unsure, since its triples move it by 0.73 eV for e⁻ + NbFCl4 → NbFCl3⁻ + Cl (and over 0.6 eV for 1 more threshold)."]}, "run_times": ["ωB97X-D3(BJ) relaxations of a neutral species, with its vibrations, and its single points in four functionals and with spin–orbit coupling, and its ions at that structure, its Hartree–Fock orbitals and its dipole in small fields, in PySCF, 2 runs (5 to 6 atoms): 589 to 630 s each on 8 vCPUs (AMD EPYC).", "CCSD(T) in a quadruple-zeta basis, in PySCF, 6 runs (6 atoms): 905 to 3,806 s each on 32 vCPUs (AMD EPYC, Intel Xeon).", "search over the ions' shapes, conformers and spins, with the learned potential OrbMol-v2, 3 runs (5 to 6 atoms): 20 to 32 s each on 4 vCPUs (AMD EPYC).", "ωB97X-D3(BJ) relaxations of a cation, with its vibrations, and its single points in four functionals and with spin–orbit coupling, in PySCF, 2 runs (5 to 6 atoms): 437 to 957 s each on 8 vCPUs (AMD EPYC, Intel Xeon).", "ωB97X-D3(BJ) relaxations of an anion, with its vibrations, and its single points in four functionals and with spin–orbit coupling, in PySCF, 2 runs (5 to 6 atoms): 1,121 to 1,306 s each on 8 vCPUs (AMD EPYC).", "CCSD(T) in a quadruple-zeta basis, in PySCF, 12 runs (5 atoms): 244 to 3,658 s each on 16 vCPUs (AMD EPYC, Intel Xeon).", "ωB97X-D3(BJ) relaxations of a neutral species, with its vibrations, and its single points in four functionals and with spin–orbit coupling, and its ions at that structure, its Hartree–Fock orbitals and its dipole in small fields, in PySCF, 3 runs (1 to 5 atoms): 14 to 1,261 s each on 4 vCPUs (AMD EPYC).", "CCSD(T) in a quadruple-zeta basis, in PySCF, 6 runs (1 atoms): 6 to 10 s each on 4 vCPUs (AMD EPYC).", "ωB97X-D3(BJ) relaxations of a cation, with its vibrations, and its single points in four functionals and with spin–orbit coupling, in PySCF, 3 runs (1 to 5 atoms): 10 to 656 s each on 4 vCPUs (AMD EPYC).", "ωB97X-D3(BJ) relaxations of an anion, with its vibrations, and its single points in four functionals and with spin–orbit coupling, in PySCF, 3 runs (1 to 5 atoms): 13 to 1,411 s each on 4 vCPUs (AMD EPYC).", "search over shapes, conformers and spins, with the learned potential OrbMol-v2 (5 atoms): 13 s on 4 vCPUs (AMD EPYC)."]}